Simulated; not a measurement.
{"formula": "Zr4Co2AsP", "space_group": "Pm", "property": "magnetic ground state among collinear orders", "method": {"name": "r²SCAN", "program": "dft", "known_error": "On metals of V to Ni other than oxides and halides in our tests, it told rightly whether a magnet has a net moment or is an antiferromagnet in 82 of 96, made strong magnets' net moments 14% too large on average, and gave moments to 13 of 22 that have no magnetic order. Its competing phases and elements may have used any of our builds. Put on one zero, their energies agreed within 0.13 meV per atom in nine of ten, but about one magnetic run in fifty ended in another state."}, "notes": ["The moments are spins alone, and a site's is that within a sphere whose radius is about 0.4 of its atom's shortest bond.", "A label such as Zr1 counts that element's sites, in the structure's order.", "r²SCAN puts the magnetic metals Cr, Fe and Co too low in energy beside many of their compounds, so one that has been made can seem unstable, most of all where that element is among its competing phases.", "Plain r²SCAN's moments in the antiferromagnetic metals that we tested were about right where the measured ones are large, but 1 to 2 μB too high where those are about 2 μB or less. Plain r²SCAN also gives moments, small or large, to many metals that have no magnetic order."], "caution": "Some of these results are doubtful; see the notes after them.", "structure": {"cell": {"a": 5.295, "b": 3.67, "c": 7.532, "beta": 109.87}, "sites": [["Zr", "1a", 0, 0, 0], ["Zr", "1a", 0.4805, 0, 0.4915], ["Zr", "1b", 0.0789, 0.5, 0.656], ["Zr", "1b", 0.5432, 0.5, 0.1245], ["Co", "1a", 0.4184, 0, 0.8546], ["Co", "1b", 0.1504, 0.5, 0.2745], ["As", "1a", 0.9112, 0, 0.3579], ["P", "1b", 0.6378, 0.5, 0.7789]], "relaxed_in": "r²SCAN", "starting_structure": "a calculated one from the Open Quantum Materials Database"}, "values": {"magnetic_order": "antiferromagnetic", "kind_of_order_is_decided_in_this_method": true, "net_moment_μB_per_formula_unit": 0.0, "site_moments_μB": {"Zr1": [0.04, -0.04], "Zr4": [0.07, -0.07], "Co1": [0.79, -0.79], "Co2": [1.13, -1.13]}, "list_of_orders": [{"order": "the ground state's order (spins opposed in all of the Co1–Co1 pairs at 3.66 Å and all at 5.30 Å)", "energy_meV_per_magnetic_atom": -18.2}, {"order": "spins opposed in all of the Co1–Co1 pairs at 3.66 Å and half at 5.30 Å (0.5 to 0.9 μB on Co)", "energy_meV_per_magnetic_atom": -11.6}, {"order": "spins opposed in all of the Co1–Co1 pairs at 3.66 Å and none at 5.30 Å (0.3 to 0.8 μB on Co)", "energy_meV_per_magnetic_atom": -6.7}, {"order": "no moments", "energy_meV_per_magnetic_atom": 0}]}, "ground_state": {"method": "r²SCAN", "program": "dft", "energy_above_hull_meV_per_atom": 25}, "notes_on_the_results": {"notes": ["By their coarse meshes of k-points, the list's energies can be several meV off.", "Spins are opposed in all of the Co1–Co1 pairs at 3.67 Å and in all of the Co2–Co2 pairs at 3.67 Å. The spins form alternating (112) layers, 2.1 Å apart.", "This is the lowest state found from 13 collinear starts. The list's distances and energies, per Co, are from rougher runs with fewer k-points, on the structure relaxed from parallel spins. With the two compared states relaxed and with the full k-points, this state lies 24 meV per Co below the state without moments."]}}